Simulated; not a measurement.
{"material": "amorphous Bi₆₃Te₃₇ oxide", "family": "optical oxide films and glasses", "design": {"base": "Te", "second": "Bi", "second_percent": 63, "third": null, "third_percent": 0, "fourth": null, "fourth_percent": 0}, "nominal_atomic_percent": {"Bi": 23.46, "O": 62.76, "Te": 13.78}, "method": "The learned potential PET-MAD-S 1.6 cooled 6 melts of about 102 atoms (starting temperature 3800 to 4000 K) at 84 to 89 K/ps, with its pressure corrected to DFT's, to 45% of their starting temperature, and then to 300 K in a few ps. r²SCAN+rVV10 then relaxed each glass's atoms and volume at 0 K. Springs kept the hot anions from pairing. So fast a quench leaves more disorder than a real glass has, and the composition may really crystallise or unmix. VASP then calculated the cells in r²SCAN+rVV10 at one k-point, without spin. A cell counts as relaxed if no force is over 0.15 eV/Å. A learned potential proposes how the ions follow a strain or a field, and directions in which it slides are pinned. That can leave one cell's modulus a fifth too high. The moduli are Voigt's averages, an upper bound. Neighbours are counted within 1.32 times the cation's usual distance to its three nearest anions, and their means are over the cations. The mean bond length averages each kind of bond's median. The formation energy is from the elements' crystals and molecules, whose runs had their own cutoff and k-meshes, with no correction. The electrons' responses are plain r²SCAN's. ε∞ and the Born charges are from our DFT code, by perturbation theory on a 3×3×3 mesh, and the ions' part of κ from its r²SCAN+rVV10 forces at one k-point. For the charges and the ions' part, our DFT code first relaxed each cell's atoms and volume again, in r²SCAN+rVV10. ε∞, the other values and any relaxed structure shown are of the cells as VASP had relaxed them. The spectrum is VASP's, of independent electrons on a 2×2×2 mesh, with the empty bands raised by HSE06's shift. Tauc's line is fitted where α is 30,000 to 200,000 per cm, and no gap is given where it ends well below the cells' lowest transitions. The index is at 633 nm, from our DFT code's ε∞, with that spectrum's dispersion.", "check_against_measurements": {"summary": "Against measurements on dense films and bulk glasses of oxides and oxynitrides, this method's mean error, and its root-mean-square error in a change, were: density 1% low and 5% (45 cases); Young's modulus 18% low and 21% (29 cases); index 1% high and 3% (34 cases); dielectric constant κ 3% low and 37% (76 cases); Tauc gap 13% low and 23% (31 cases, and 1 with no value). Over amorphous materials of all sorts, they were 1% high and 2% for 50 bond lengths, and 1% high and 13% for 53 coordination numbers. No formation energy or thermal conductivity was compared. Those cases had ε∞, the Born charges and the forces from VASP, so the index and κ with our DFT code's haven't been compared with measurements.", "properties": {"density": {"bar": "met", "least_change_taken_as_resolved": "12%"}, "Young's modulus": {"bar": "missed, with an error in a change of 21% (23% among films), against a bar of 11% and 64% for predicting no change", "least_change_taken_as_resolved": "26%"}, "refractive index": {"bar": "missed, with an error in a change of 4.1% among films, against a bar of 3.5% and 19% for predicting no change", "least_change_taken_as_resolved": "7%"}, "dielectric constant κ": {"bar": "missed, with an error in a change of 37% (45% among films), against a bar of 15% and 90% for predicting no change", "least_change_taken_as_resolved": "57%"}, "Tauc gap": {"bar": "missed, with an error in a change of 23%, against a bar of 9% and 39% for predicting no change", "least_change_taken_as_resolved": "26%"}, "mean bond length": {"bar": "missed, with an error in a change of 2.7% among films, against a bar of 2% and 22% for predicting no change", "least_change_taken_as_resolved": "4%"}, "mean coordination number": {"bar": "missed, with an error in a change of 13% (15% among films), against a bar of 10% and 69% for predicting no change", "least_change_taken_as_resolved": "17%"}}}, "density_g_per_cm3": {"mean": 7.386, "standard_error": 0.065, "cells": 6}, "youngs_modulus_gpa": {"mean": 40.14, "standard_error": 1.873, "cells": 6}, "refractive_index": {"mean": 2.284, "standard_error": 0.018, "cells": 4}, "static_dielectric_constant": {"mean": 25.907, "standard_error": 0.432, "cells": 4}, "tauc_gap_ev": {"mean": 3.41, "standard_error": 0.045, "cells": 4}, "mean_coordination": {"mean": 4.873, "standard_error": 0.054, "cells": 6}, "mean_bond_length_angstrom": {"mean": 2.213, "standard_error": 0.007, "cells": 6}, "formation_energy_ev_per_atom": {"mean": -1.249, "standard_error": 0.004, "cells": 6}, "reuss_lower_bound_on_youngs_modulus_gpa": 34.434, "neighbours": {"Bi": {"O": {"number": 5.569, "median_distance_angstrom": 2.33}}, "O": {"Bi": {"number": 2.089, "median_distance_angstrom": 2.33}, "Te": {"number": 0.805, "median_distance_angstrom": 1.907}}, "Te": {"O": {"number": 3.679, "median_distance_angstrom": 1.907}}}, "spectrum": {"note": "Near and below the gap it includes the defect states that so fast a quench leaves.", "photon_energy_ev": [2.4, 2.9, 3.4, 3.9, 4.4, 4.9, 5.4, 5.9, 6.4], "epsilon_2": [0.0, 0.0, 0.025, 0.654, 2.273, 4.059, 5.389, 6.247, 6.511]}, "notes_on_the_results": {"remarks": ["HSE06's highest filled and lowest empty levels at Γ, which may be a defect's, lie 3.37, 3.36, 3.69, 3.53 eV apart in the cells. It puts the six levels on each side of the gap 0.74 eV further apart, on average, than r²SCAN does.", "Tauc's line is fitted to the cells' mean r²SCAN spectrum of independent electrons, raised by that much, where α is 30,000 to 200,000 cm⁻¹. α first reaches 10,000 cm⁻¹ at 3.65 eV and 100,000 cm⁻¹ at 4.15 eV.", "The cells' own indices are 2.269, 2.264, 2.265, 2.337, and those cells' mean density is 7.304 g/cm³."]}, "run_times": ["r²SCAN response to a field in our DFT code, 8 runs (102 atoms): 41 to 49 s each on one H100.", "r²SCAN+rVV10 relaxation in our DFT code, 4 runs (102 atoms): 76 to 684 s each on 8 vCPUs (AMD EPYC, Intel Xeon).", "r²SCAN+rVV10 force constants in our DFT code, along moves proposed by the learned potential PET-MAD-S 1.6, 4 runs (102 atoms): 155 to 331 s each on 8 vCPUs (AMD EPYC, Intel Xeon)."]}